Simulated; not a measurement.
{"formula": "ZnAlSn", "space_group": "P4/nmm", "property": "optical response and colour of a metal", "method": {"name": "r²SCAN", "program": "dft", "known_error": "In our tests on 21 metals, its reflectance near 633 nm missed the measured one by 4 percentage points in the median, but by 19 to 28 in copper, TiN and AuAl₂, and in an earlier test by 38 in VN."}, "notes": ["The spectrum is that of independent particles, without local fields or spin–orbit coupling. The free electrons' damping isn't calculated, but taken as 0.1 eV. The transitions between bands are smeared by 0.1 eV, and their lifetimes, which would smooth peaks and dips, are left out.", "A reflectance is a flat surface's at normal incidence, and the colour is that of its mirror reflection in daylight. They and ε are means over polarisations. The film is free-standing and has that mean ε, and the sunlight is AM1.5G. The sphere is far smaller than the wavelength, and a value for a range is a mean over photon energy.", "The lowest plasmon is taken as the first energy at which ε₁ rises through zero with an ε₂ under 2, or under 5 if that zero is sharp. The strongest peak of energy loss can lie far higher. Over 8 eV ε₁ often grazes zero, so the plasmon can be many eV wide, and another zero could have counted. Its energy hasn't been tested against measurement.", "The remaining notes are on the crystal's structure and ground state.", "r²SCAN puts grey tin, the reference for Sn, about 0.1 eV per atom too far below white tin, the metal (against the real difference in Mehl et al., arXiv:2010.07168). So a metal's formation energy can be about 0.1 eV too high for each Sn atom, as our fit to measured intermetallics also finds, with a wide scatter. That changes its energy above the hull only where elemental Sn is a competing phase."], "structure": {"origin_choice": 2, "cell": {"a": 4.082, "c": 7.002}, "sites": [["Zn", "2c", 0.25, 0.25, 0.2465], ["Al", "2a", 0.75, 0.25, 0], ["Sn", "2c", 0.25, 0.25, 0.6443]], "relaxed_in": "r²SCAN", "starting_structure": "a calculated one from the Alexandria database"}, "values": {"unscreened_plasma_energy_of_free_electrons_eV": 9.42, "least_unscreened_plasma_energy_over_polarisations_eV": 9.25, "polarisation_of_plasmon_and_onset": "none, as they are those of the mean ε", "lowest_plasmon_eV": 13.79, "interband_onset_eV": null, "reflectance_percent": {"450 nm": 87, "550 nm": 87, "633 nm": 86, "650 nm": 86}, "permittivity_at_633_nm": {"ε1": -48, "ε2": 32}, "interband_ε2": {"0.5 eV": 89, "0.75 eV": 58, "1 eV": 73, "1.25 eV": 80, "1.5 eV": 54, "2 eV": 29, "3 eV": 8.4, "5 eV": 1.8}, "plasmonic_quality_−ε1/ε2_at_633_nm": 1.5, "colour_CIELAB": {"L*": 94, "a*": 0, "b*": 0, "C*": 0}, "sunlight_absorbed_by_an_opaque_piece_percent": 14, "daylight_through_a_10_nm_film_percent": 9, "width_of_hyperbolic_range_eV": 0.0, "absorption_of_a_small_sphere_in_water_um2_per_um3": {"400 to 700 nm": 3.9, "700 to 1350 nm": 1.4}, "mean_interband_ε2_from_800_to_2500_nm": 69}, "ground_state": {"method": "r²SCAN", "program": "dft", "energy_above_hull_meV_per_atom": 139, "magnetic_order": "none"}, "notes_on_the_results": {"notes": ["The free electrons' plasma energy is 9.42 eV (9.5 across c and 9.3 along c). With the transitions between bands, the lowest plasmon lies at 13.79 eV, where the mean ε₁ rises through zero and ε₂, with the free electrons' part, is 0.29.", "Up to 8 eV, the mean ε₂ of the transitions between bands has a local peak of 86 at 1.2 eV. It is already over 1 at 0.3 eV, the lowest energy that is looked at, so no onset is given. A clear window, in which it stays under 1 just above the plasmon, is looked for only where the plasmon lies under 5 eV.", "At 633 nm, depending on the polarisation, it reflects 84% across c and 89% along c, a contrast of 5 points.", "The absorption of a small sphere of it in water has no strong, clear peak between 0.5 and 5 eV, but rises to 41 μm² per μm³ by 5 eV. The sphere's plasmon needs ε₁ near −3.5 and a small ε₂."]}, "run_times": {"this_property": ["r²SCAN single point with independent-particle optics (6 atoms, 486 k-points, 67 bands, k·p interpolation between the k-points): 71 s on 4 vCPUs (Intel Xeon)."]}}